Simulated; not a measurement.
{"formula": "Cr3Ga", "space_group": "P4/mmm", "property": "relaxed structure and formation energy", "method": {"name": "r²SCAN", "program": "dft", "known_error": "On magnetic metals in our tests, it missed measured formation enthalpies by 0.08 eV per atom and volumes by 2% on average. Its competing phases and elements may have used any of our builds. Put on one zero, their energies agreed within 0.13 meV per atom in nine of ten, but about one magnetic run in fifty ended in another state."}, "notes": ["A learned potential took the relaxation's first steps, and DFT finished it. No distortion of lower symmetry was looked for, except any that an order of spins or orbitals brings, so the crystal may be unstable against one.", "The hull is built from a list of measured and predicted phases of these elements, in the same method. Most of those were relaxed by a learned potential and then loosely by DFT, which in a few left the potential's cell as it was.", "In our tests the cohesive energies of 22 transition metals missed by 0.4 eV per atom on average, and a compound carries its elements' errors in proportion.", "The states at the Fermi level are averaged over about 0.1 eV.", "A label such as Cr1 counts that element's sites, in the structure's order.", "r²SCAN puts the magnetic metals Cr, Fe and Co too low in energy beside many of their compounds, so one that has been made can seem unstable, most of all where that element is among its competing phases. In our tests, the formation energies of CoSb, Co₂P, Zr₂Co, HfCo₂, FeGe, FeSi and Cr₃Si lay about 0.1 to 0.2 eV per atom above measured ones, but those of Pt's alloys with Cr or Fe (CrPt₃, FePt, FePt₃ and Fe₃Pt) lay about as far below.", "r²SCAN can give a metal moments that are too large, or that the real one lacks, and can choose the wrong order.", "r²SCAN's large moments on Cr made several metals' volumes over 5% too large in our tests."], "values": {"formation_energy_eV_per_atom": -0.04, "energy_above_hull_meV_per_atom": 33, "cohesive_energy_eV_per_atom": 3.36, "band_gap_eV": 0.0, "states_at_fermi_level_per_eV_per_atom": 0.14, "unenhanced_sommerfeld_coefficient_mJ_per_K2_per_mol_of_atoms": 0.33, "density_g_per_cm3": 6.9, "volume_Å3_per_atom": 13.58, "magnetic_order": "ferrimagnetic", "kind_of_order_is_decided_in_this_method": true, "net_moment_μB_per_formula_unit": 2.99, "dimensions_of_bonding": 3, "is_polar": false, "nearest_neighbours_Å": {"Cr–Cr": 2.6, "Cr–Ga": 2.6}, "neighbours": {"Cr1": "10 Cr (8 at 2.60 and 2 at 3.03 Å) and 4 Ga at 3.00 Å", "Cr2": "10 Cr (4 at 2.60, 4 at 3.00 and 2 at 3.03 Å) and 4 Ga at 2.60 Å", "Ga": "12 Cr (8 at 2.60 and 4 at 3.00 Å) and 2 Ga at 3.03 Å"}, "lowest_mixture_of_other_formulas": [{"formula": "Cr4Ga", "space_group": "I4/m", "share_of_atoms": 0.833, "formation_energy_eV_per_atom": -0.062, "structure_is_from": "Alexandria"}, {"formula": "CrGa", "space_group": "P4/mmm", "share_of_atoms": 0.167, "formation_energy_eV_per_atom": -0.126, "structure_is_by_analogy": true}], "energy_above_that_mixture_meV_per_atom": 33}, "measured": ["Measured on Cr3Ga (Pm-3n): formation enthalpy -47.1 kJ/mol (give or take 0.019, by high-temperature direct synthesis calorimetry).", "Measured on Cr3Ga (Pm-3n): formation enthalpy -47.2 kJ/mol (powder, 298 K, direct synthesis calorimetry).", "Measured on Cr3Ga (Pm-3n): volume 12.58 Å³/atom (diffraction)."], "structure": {"cell": {"a": 4.236, "c": 3.027}, "sites": [["Cr", "1a", 0, 0, 0], ["Cr", "2e", 0, 0.5, 0.5], ["Ga", "1c", 0.5, 0.5, 0]], "relaxed_in": "r²SCAN", "before_relaxation": {"source": "a calculated one from the Alexandria database", "space_group": "P4/mmm", "cell": {"a": 4.151, "c": 3.014}, "sites": [["Cr", "1a", 0, 0, 0], ["Cr", "2e", 0, 0.5, 0.5], ["Ga", "1c", 0.5, 0.5, 0]]}}, "notes_on_the_results": {"notes": ["The formation energy is relative to antiferromagnetic bcc Cr and α-Ga.", "Another structure of this formula, a measured one (COD 1524415) in space group Pm-3n, lies 33 meV per atom above the crystal.", "It has no gap, as the valence and conduction bands overlap, by at least 0.43 eV."]}, "run_times": {"relaxation_and_ground_state": ["The learned potential PET-OMat, first guess at the structure, which DFT may not use (4 atoms): 11 s on 4 vCPUs (AMD EPYC).", "r²SCAN single point (4 atoms, 160 k-points, spin-polarised): 18 s on 4 vCPUs (Intel Xeon).", "r²SCAN relaxation (4 atoms, 700 k-points, spin-polarised, 8 steps): 22 s on 4 vCPUs (Intel Xeon).", "r²SCAN relaxation, 4 runs (spin-polarised): from 14 s (8 atoms, 336 k-points, 6 steps) to 42 s (8 atoms, 7×7×7 k-mesh, 11 steps) on 16 vCPUs (Intel Xeon), summing to 1.8 min.", "r²SCAN single point, 12 runs (light settings): from 9 s (4 atoms, 784 k-points) to 44 s (8 atoms, 448 k-points, spin-polarised) on 4 vCPUs (Intel Xeon), summing to 4.0 min.", "r²SCAN single point (8 atoms, 8×8×8 k-mesh, spin-polarised, light settings): 4 s on 16 vCPUs (AMD EPYC).", "r²SCAN single point with band energies, 2 runs (4 atoms, 3,630 k-points, spin-polarised): 9 s (bands at 354 k-points) and 14 s (bands at 1,099 k-points) on 16 vCPUs (Intel Xeon).", "r²SCAN single point with band energies, 2 runs (4 atoms, 3,630 k-points, spin-polarised): 27 s (bands at 7 k-points) and 30 s (bands at 16 k-points) on 4 vCPUs (Intel Xeon).", "Together these used 60 vCPU-minutes."]}}